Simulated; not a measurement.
{"formula": "Y2Pd3CuGe4", "space_group": "P-4m2", "property": "optical response and colour of a metal", "method": {"name": "r²SCAN", "program": "dft", "known_error": "In our tests on 21 metals, its reflectance near 633 nm missed the measured one by 4 percentage points in the median, but by 19 to 28 in copper, TiN and AuAl₂, and in an earlier test by 38 in VN."}, "notes": ["The spectrum is that of independent particles, without local fields or spin–orbit coupling. The free electrons' damping isn't calculated, but taken as 0.1 eV. The transitions between bands are smeared by 0.1 eV, and their lifetimes, which would smooth peaks and dips, are left out.", "A reflectance is a flat surface's at normal incidence, and the colour is that of its mirror reflection in daylight. They and ε are means over polarisations. The film is free-standing and has that mean ε, and the sunlight is AM1.5G. The sphere is far smaller than the wavelength, and a value for a range is a mean over photon energy.", "The lowest plasmon is taken as the first energy at which ε₁ rises through zero with an ε₂ under 2, or under 5 if that zero is sharp. The strongest peak of energy loss can lie far higher. Over 8 eV ε₁ often grazes zero, so the plasmon can be many eV wide, and another zero could have counted. Its energy hasn't been tested against measurement."], "values": {"unscreened_plasma_energy_of_free_electrons_eV": 5.28, "least_unscreened_plasma_energy_over_polarisations_eV": 4.83, "polarisation_of_plasmon_and_onset": "across c", "lowest_plasmon_eV": 15.16, "interband_onset_eV": null, "reflectance_percent": {"450 nm": 42, "550 nm": 44, "633 nm": 60, "650 nm": 62}, "permittivity_at_633_nm": {"ε1": -6.7, "ε2": 11}, "interband_ε2": {"0.5 eV": 54, "0.75 eV": 36, "1 eV": 26, "1.25 eV": 20, "1.5 eV": 20, "2 eV": 9.8, "3 eV": 9.3, "5 eV": 7.5}, "plasmonic_quality_−ε1/ε2_at_633_nm": 0.62, "colour_CIELAB": {"L*": 74, "a*": 8, "b*": 6, "C*": 10}, "sunlight_absorbed_by_an_opaque_piece_percent": 39, "daylight_through_a_10_nm_film_percent": 40, "width_of_hyperbolic_range_eV": 0.0, "absorption_of_a_small_sphere_in_water_um2_per_um3": {"400 to 700 nm": 23, "700 to 1350 nm": 5.7}, "mean_interband_ε2_from_800_to_2500_nm": 29}, "structure": {"cell": {"a": 4.15, "c": 10.452}, "sites": [["Y", "2g", 0, 0.5, 0.2401], ["Pd", "1a", 0, 0, 0], ["Pd", "2g", 0, 0.5, 0.6356], ["Cu", "1b", 0.5, 0.5, 0], ["Ge", "1c", 0.5, 0.5, 0.5], ["Ge", "1d", 0, 0, 0.5], ["Ge", "2g", 0, 0.5, 0.8684]], "relaxed_in": "r²SCAN", "starting_structure": "a calculated one from the Alexandria database"}, "ground_state": {"method": "r²SCAN", "program": "dft", "energy_above_hull_meV_per_atom": 42, "magnetic_order": "none"}, "notes_on_the_results": {"notes": ["The free electrons' plasma energy is 5.28 eV (5.5 across c and 4.8 along c). The plasmon is given for light polarised across c, where the crystal conducts best. That polarisation's ε₁ first rises through zero at 3.08 eV, but with an ε₂ of 9.2 that is too damped to count as a plasmon. The lowest zero that is sharp, or has little loss, is the plasmon at 15.16 eV.", "For light polarised across c, the ε₂ of the transitions between bands is already over 1 at 0.3 eV, the lowest energy that is looked at, so no onset is given. A clear window, in which it stays under 1 just above the plasmon, is looked for only where the plasmon lies under 5 eV.", "The absorption of a small sphere of it in water has no strong, clear peak between 0.5 and 5 eV, but rises to 57 μm² per μm³ by 5 eV. The sphere's plasmon needs ε₁ near −3.5 and a small ε₂.", "From 3.73 eV to 5.96 eV, ε₁ is negative for one polarisation and positive for another, and that is the widest of several such stretches. But to count as hyperbolic it has to be larger in size than ε₂ in both, and no such range is 0.05 eV wide. Within that stretch it comes nearest at 5.36 eV, where ε is 1.1 + 7.1i across c and −1.3 + 7.5i along c."]}, "run_times": {"this_property": ["r²SCAN single point with independent-particle optics (10 atoms, 384 k-points, 192-point k-mesh for the optics, 156 bands, k·p interpolation between the k-points): 1.9 min on 4 vCPUs (AMD EPYC)."]}}